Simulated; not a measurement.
{"title": "Sc dissolved in OsAl", "series": ["Guests in OsAl, on the Al site", "Guests in OsAl, on the Os site", "Sc in intermetallic compounds, on a host atom's site"], "method": "Plane-wave PAW DFT in our DFT code, in a neutral periodic cell of the ideal crystal, of fixed size, at 0 K, with no zero-point energy or spin–orbit coupling. The learned potential PET-MAD-S 1.6 proposed starting structures, and gives none of the values. r²SCAN relaxed them with quicker settings: a 2×2×2 k-mesh, a smearing of 0.2 eV, coarser grids, larger cores for a host's late metals, and plane waves that fade out around 390 eV. r²SCAN's energies are single points at those structures, on a 5×5×5 mesh (interpolated from a coarser one) with that cutoff at 570 eV and a search for lower electronic and magnetic states, and are extrapolated from a smearing of 0.1 eV to none. PBEsol, RPBE and optB86b-vdW gave single points on the coarse mesh, with spin only where r²SCAN has moments and with those structures stretched to each one's own lattice, and take r²SCAN's correction for the mesh.", "definitions": "A solution energy is that of putting one guest atom in the crystal, and is positive where that costs energy. The guest comes from hexagonal close-packed Sc. A removed host atom goes to a reservoir at either of two limits. Each is where the host meets that pure element (hexagonal close-packed Os; face-centred cubic Al) or, if that comes first, where the other element's vacancies cost nothing. Each method has its own limits, which are named as in r²SCAN. These are outer bounds, which ignore antisites, the host's other compounds and any that the guest would form. A relaxation volume is by how much the defect would swell a free crystal, from the cell's pressure. The strain energy is roughly what that swelling would take off the solution energy, and hasn't been taken off. A route's highest saddle includes the making of any vacancy, and so is its activation energy in equilibrium, along its easiest direction. Routes and sites that aren't listed aren't compared, and may be lower.", "known_errors": "These solution energies haven't been checked against measurements. In compounds, activation energies were on average 51% off the measured ones, and 9 of 10 were too high. That misses our mark for the values. In tests, a final mesh 1.6 times as dense moved 9 solution energies by 0.03 eV on average (0.9% of their size, and 0.06 eV at most). Cells of twice the size moved 15 solution energies by 0.05 eV on average (1.4% of their size, and 0.19 eV at most). VASP in our DFT code's place moved 9 solution energies by 0.01 eV on average (0.3% of their size, and 0.03 eV at most).", "doubts": ["Some of these results are doubtful; see the notes after them."], "host": {"name": "OsAl", "structure": "CsCl type", "space_group": "Pm-3m (221)", "r²SCAN lattice constants, Å": [2.998, 2.998, 2.998], "r²SCAN bulk modulus, GPa": 253, "supercell": "108 sites, at least 12.72 Å from their images", "formation energy, eV per atom": {"r²SCAN": -0.44, "PBEsol": -0.35, "RPBE": -0.36, "optB86b-vdW": -0.37}, "r²SCAN mean Bader charges, e": {"Os": -2.29, "Al": 2.29}, "r²SCAN chemical potentials, in eV from the pure elements'": {"Os-rich": {"Os": 0.0, "Al": -0.89}, "Al-rich": {"Os": -0.89, "Al": 0.0}}}, "sites": {"on the Os site": {"solution energy, eV": {"against pure Os": {"r²SCAN": 0.11, "PBEsol": 0.08, "RPBE": 0.13, "optB86b-vdW": 0.02}, "Os-rich": {"r²SCAN": 0.11, "PBEsol": 0.08, "RPBE": 0.13, "optB86b-vdW": 0.02}, "Al-rich": {"r²SCAN": -0.77, "PBEsol": -0.63, "RPBE": -0.59, "optB86b-vdW": -0.72}}, "agreement": "r²SCAN, PBEsol, RPBE and optB86b-vdW put its value against pure Os from 0.02 to 0.13 eV, a spread of 100% of r²SCAN's value.", "in r²SCAN": {"guest's nearest atoms' distances, Å": {"Al": [2.74, 2.74, 2.74, 2.74, 2.74, 2.74, 2.74, 2.74], "Os": [2.94, 2.94, 2.94, 2.95, 2.95, 2.95]}, "guest's Bader charge, e": 1.42, "guest's Bader volume, Å³": 9.8, "guest's moment, μB": 0.0, "relaxation volume, Å³": 8.0, "those distances in the perfect crystal, Å": {"Al": [2.6, 2.6, 2.6, 2.6, 2.6, 2.6, 2.6, 2.6], "Os": [3.0, 3.0, 3.0, 3.0, 3.0, 3.0]}, "guest's distance from the site, Å": 0.0, "largest move of a host atom, Å": 0.15, "strain energy of the fixed cell, eV": 0.04, "atoms around the guest (x y z from it, Å)": "Al 1.58 -1.59 1.58; Al 1.58 -1.59 -1.58; Al 1.58 1.59 1.58; Al -1.59 -1.58 1.58; Al 1.59 1.59 -1.58; Al -1.59 -1.59 -1.58; Al -1.59 1.58 -1.58; Al -1.59 1.58 1.58; Os 2.94 0.00 0.00; Os 0.00 2.94 0.00; Os 0.00 -2.94 0.00; Os -2.95 0.00 0.00; Os 0.00 0.00 -2.95; Os 0.00 0.00 2.95"}}, "on the Al site": {"solution energy, eV": {"against pure Al": {"r²SCAN": 0.21, "PBEsol": 0.15, "RPBE": 0.22, "optB86b-vdW": 0.03}, "Os-rich": {"r²SCAN": -0.67, "PBEsol": -0.56, "RPBE": -0.51, "optB86b-vdW": -0.71}, "Al-rich": {"r²SCAN": 0.21, "PBEsol": 0.15, "RPBE": 0.22, "optB86b-vdW": 0.03}}, "agreement": "r²SCAN, PBEsol, RPBE and optB86b-vdW put its value against pure Al from 0.03 to 0.22 eV, a spread of 90% of r²SCAN's value.", "in r²SCAN": {"guest's nearest atoms' distances, Å": {"Os": [2.68, 2.68, 2.68, 2.68, 2.68, 2.68, 2.68, 2.68], "Al": [2.98, 2.98, 2.98, 2.98, 2.99, 2.99]}, "guest's Bader charge, e": 1.53, "guest's Bader volume, Å³": 8.5, "guest's moment, μB": 0.0, "relaxation volume, Å³": 6.2, "those distances in the perfect crystal, Å": {"Os": [2.6, 2.6, 2.6, 2.6, 2.6, 2.6, 2.6, 2.6], "Al": [3.0, 3.0, 3.0, 3.0, 3.0, 3.0]}, "guest's distance from the site, Å": 0.0, "largest move of a host atom, Å": 0.08, "strain energy of the fixed cell, eV": 0.02, "atoms around the guest (x y z from it, Å)": "Os -1.55 -1.54 1.55; Os -1.55 -1.54 -1.55; Os 1.55 -1.54 -1.55; Os -1.55 1.55 1.55; Os 1.55 -1.55 1.55; Os 1.55 1.55 -1.55; Os 1.55 1.55 1.55; Os -1.55 1.55 -1.55; Al 0.00 -2.98 0.00; Al 2.98 0.00 0.00; Al -2.98 0.00 0.00; Al 0.00 2.98 0.00; Al 0.00 0.00 2.99; Al 0.00 0.00 -2.99"}}}, "compared": {"Os-rich": {"lowest of these sites": {"r²SCAN": "Al site", "PBEsol": "Al site", "RPBE": "Al site", "optB86b-vdW": "Al site"}, "each route's highest saddle over the guest on its lowest site, eV": {"by Os vacancies": {"r²SCAN": 4.89, "PBEsol": 4.82, "RPBE": 4.42, "optB86b-vdW": 4.71}, "by Al vacancies": {"r²SCAN": 6.19, "PBEsol": 6.13, "RPBE": 5.59, "optB86b-vdW": 5.81}}, "lowest of these routes": {"r²SCAN": "by Os vacancies", "PBEsol": "by Os vacancies", "RPBE": "by Os vacancies", "optB86b-vdW": "by Os vacancies"}}, "Al-rich": {"lowest of these sites": {"r²SCAN": "Os site", "PBEsol": "Os site", "RPBE": "Os site", "optB86b-vdW": "Os site"}, "each route's highest saddle over the guest on its lowest site, eV": {"by Os vacancies": {"r²SCAN": 3.22, "PBEsol": 3.48, "RPBE": 3.06, "optB86b-vdW": 3.25}, "by Al vacancies": {"r²SCAN": 8.06, "PBEsol": 7.61, "RPBE": 7.13, "optB86b-vdW": 7.29}}, "lowest of these routes": {"r²SCAN": "by Os vacancies", "PBEsol": "by Os vacancies", "RPBE": "by Os vacancies", "optB86b-vdW": "by Os vacancies"}}}, "notes_on_the_results": {"doubts": ["The route by Os vacancies has doubts, which its own record lists.", "The route by Al vacancies has doubts, which its own record lists."]}, "run_times": ["r²SCAN relaxation of the perfect supercell, in our DFT code (108 atoms): 31 s on 16 vCPUs (AMD EPYC).", "r²SCAN single points at the full cutoff, on the fine mesh with a search for lower electronic states, and on the coarse mesh, in our DFT code, 3 runs (108 atoms): 37 to 68 s each on one H100.", "single points in PBEsol, RPBE, optB86b-vdW, in our DFT code, 3 runs (108 atoms): 10 to 22 s each on one H100.", "relaxations of a reference crystal or molecule in each functional, in our DFT code, 8 runs (1 to 2 atoms): 6 to 34 s each on 8 vCPUs (AMD EPYC).", "a search for single sites' forms with the learned potential PET-MAD-S 1.6, which only proposes structures, 2 runs (108 atoms): 49 to 51 s each on 4 vCPUs (Intel Xeon).", "r²SCAN relaxations of one site, in our DFT code, 2 runs (108 atoms): 53 to 57 s each on 8 vCPUs (AMD EPYC 9755)."]}